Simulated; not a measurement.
{"material": "amorphous B₅₈Ge₁₈Si₁₈Zn₆ oxide", "nominal_atomic_percent": {"B": 21.89, "Ge": 6.79, "O": 62.26, "Si": 6.79, "Zn": 2.26}, "how_its_cells_were_made": "The learned potential PET-MAD-S 1.6 cooled 6 melts of about 100 atoms (starting temperature 2900 to 3400 K) at 81 to 93 K/ps, with its pressure corrected to DFT's, to 45% of their starting temperature, and then to 300 K in a few ps. VASP, in r²SCAN+rVV10 without spin, then relaxed each glass's atoms and volume at 0 K. Springs kept the hot anions from pairing. So fast a quench leaves more disorder than a real glass has, and the composition may really crystallise or unmix.", "cell": "Number 4 of 6. One cell's values scatter about the glass's.", "atoms_in_the_cell": {"B": 22, "Ge": 7, "O": 63, "Si": 7, "Zn": 2}, "structure": {"method": "A learned potential's quench, last relaxed in r²SCAN+rVV10 by our DFT code.", "cubic_cell_side_angstrom": 11.738, "positions_angstrom": {"B": [[5.87, 3.16, 9.19], [9.17, 2.8, 2.74], [5.29, 6.03, 7.6], [0.5, 6.47, 8.39], [5.33, 11.44, 5.54], [6.63, 1.62, 4.84], [6.63, 6.78, 6.68], [4.01, 4.69, 2.46], [10.72, 9.13, 4.7], [6.12, 5.64, 3.48], [7.63, 3.82, 4.23], [2.5, 2.92, 1.62], [7.32, 10.9, 6.89], [0.57, 11.19, 1.82], [8.81, 10.09, 3.56], [8.87, 1.12, 7.21], [9.76, 6.23, 7.91], [5.59, 11.24, 10.69], [5.64, 8.17, 3.23], [7.56, 0.3, 3.01], [4.08, 9.59, 4.38], [6.91, 2.18, 1.64]], "Ge": [[8.53, 3.8, 8.37], [5.08, 9.2, 0.65], [11.1, 0.22, 8.42], [4.72, 2.21, 11.59], [4.51, 0.85, 8.67], [1.44, 10.35, 4.34], [2.02, 9.26, 0.32]], "O": [[6.74, 0.9, 2.11], [5.77, 9.13, 2.23], [7.61, 0.77, 4.3], [10.4, 2.27, 2.53], [5.88, 2.84, 1.05], [8.88, 5.25, 7.5], [5.9, 5.61, 6.41], [3.24, 5.75, 10.68], [5.02, 4.85, 3.36], [7.31, 5.09, 3.88], [2.81, 9.34, 3.93], [4.35, 10.85, 4.79], [0.42, 3.26, 9.52], [4.78, 7.59, 0.06], [1.64, 5.74, 8.56], [9.52, 3.67, 9.8], [3.4, 1.37, 9.9], [11.09, 5.85, 8.04], [10.06, 0.45, 7.03], [3.1, 7.84, 9.04], [0.54, 7.86, 8.58], [8.15, 2.77, 1.8], [4.21, 5.53, 8.22], [10.15, 9.82, 3.64], [1.16, 2.73, 1.82], [6.08, 10.66, 6.37], [5.15, 3.36, 10.33], [0.77, 9.92, 1.31], [6.05, 10.07, 11.26], [10.91, 2.73, 0.05], [9.27, 7.45, 8.14], [0.93, 11.46, 3.11], [11.17, 10.33, 8.87], [5.6, 2.15, 8.28], [9.96, 8.48, 5.64], [1.6, 11.41, 5.7], [5.38, 0.59, 11.48], [7.68, 0.43, 7.25], [8.91, 3.38, 3.94], [7.51, 7.39, 5.87], [2.17, 7.54, 0.58], [6.89, 4.02, 8.92], [10.48, 1.21, 9.7], [0.32, 9.12, 4.86], [1.64, 9.58, 10.39], [5.53, 1.04, 5.37], [5.41, 11.24, 9.33], [3.53, 10.05, 0.74], [3.08, 2.41, 0.47], [2.11, 9.91, 7.81], [6.72, 2.98, 4.81], [3.22, 3.59, 2.56], [0.03, 0.45, 1.07], [8.37, 11.0, 2.65], [8.18, 9.83, 6.99], [7.92, 9.48, 4.39], [6.05, 7.18, 7.88], [3.58, 0.33, 7.29], [3.74, 5.63, 1.5], [8.84, 2.47, 7.31], [6.16, 6.94, 3.08], [1.08, 0.66, 8.09], [4.97, 8.55, 4.36]], "Si": [[1.83, 8.85, 8.97], [2.09, 11.42, 7.22], [3.49, 6.62, 0.29], [11.5, 2.04, 1.37], [3.08, 6.22, 9.14], [10.79, 2.75, 10.18], [8.35, 8.74, 5.78]], "Zn": [[10.29, 8.88, 8.35], [1.85, 2.22, 9.57]]}}, "density": {"method": "The volume that VASP's r²SCAN+rVV10 gave after the learned potential's quench.", "known_error": "It was 4% from the measured density (root mean square) in 45 oxide glasses and dense films.", "caution": "Some of these results are doubtful; see the notes after them.", "g_per_cm3": 2.14, "notes_on_the_results": {"caution": ["In this cell, 15% of the volume lies over 2.2 Å from any atom, where another cell of this glass has 2%. Such holes can put the density, the conductivity and the dielectric constants far under a dense film's."]}}, "thermal_conductivity": {"method": "Calculated by the harmonic theory of Allen and Feldman, in r²SCAN+rVV10 without spin, by our plane-wave PAW DFT code. That relaxed the cell's atoms again at its volume, to 0.003 eV/Å, and found its force constants by perturbation theory, at 500 eV and Γ. They were interpolated to 4×4×4 wavevectors, with the long-ranged forces of the Born charges. A mode's diffusivity sums its couplings to the others by the heat flux, and we gave that sum's delta function a Gaussian's standard deviation of 1.7 meV, which is four spacings of the lower half of the modes. The modes have Bose–Einstein statistics, and the structure is frozen at every temperature. Anharmonicity, the long free paths of sound waves, any electrons' heat and a film's interfaces are left out.", "known_error": "It usually reads low, and it failed its check on films. For about 55 bulk oxide glasses at room temperature, it gave a median 0.8 of the measured value, and 0.65 to 1.1 for eight in ten. About a quarter of those were measured as diffusivities, which we multiplied by our own heat capacities. For 19 oxide and nitride films the median was 0.8 too, but that range was 0.5 to 1.6, and it predicted the changes between one laboratory's films no better than assuming none. In–Zn and In–Ga–Zn oxides read 0.45 to 0.75, and no oxide of Hf or Zr could be checked. Other temperatures are nearly unchecked, and the cold values can be much lower still, as Si₃N₄'s was at 100 K.", "at_300_k_w_per_m_k": 0.409, "along_x_y_and_z_at_300_k_w_per_m_k": [0.509, 0.408, 0.311], "by_temperature_w_per_m_k": {"100 K": 0.241, "150 K": 0.304, "200 K": 0.347, "250 K": 0.381, "300 K": 0.409, "400 K": 0.454, "500 K": 0.488, "600 K": 0.514}}, "dielectric_response": {"method": "Perturbation theory in r²SCAN+rVV10 by our DFT code, on a shifted 2×2×2 mesh, with the ions' part from the harmonic modes at Γ. One soft mode can dominate that part in a cell.", "known_error": "These weren't themselves checked against measurements. In 356 oxide cells both constants were a median 2% above those of a method in VASP, whose static constant erred by about 25% against measured oxides. That one was 1.6 to 1.8 times too high for five of nine films with much La or Zr, and only 0.4 to 0.6 of the four highest measured constants, those of Nb₂O₅, SrTa₂O₆, LaLuO₃ and a bismuth borate.", "electronic_dielectric_constant": 2.08, "static_dielectric_constant": 3.87, "mean_born_charges_e": {"B": 2.18, "Ge": 3.12, "O": -1.52, "Si": 3.18, "Zn": 1.71}}, "run_times": ["r²SCAN+rVV10 relaxation, perturbation theory with a field and Allen–Feldman sums in our DFT code (101 atoms): 1,063 s on 16 vCPUs (AMD EPYC)."]}